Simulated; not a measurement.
{"formula": "Cs2Tl3Bi", "space_group": "C2/c", "property": "orbital make-up of the electronic states", "method": {"name": "r²SCAN, with Löwdin's projections of the states", "program": "our DFT code", "known_error": "In our tests on 61 crystals, our DFT code and VASP agreed within 0.05 eV on a centre and 1 point on a share nine times in ten, but another choice of orbitals often changes a share by 10 to 60% of itself, and typically moves a centre by 0.1 eV, or by 0.3 for an early metal's d and 0.7 for a metal's p."}, "notes": ["Our DFT code projects the states on free atoms' orbitals, made orthogonal by Löwdin's method, and our own script averages over energy, so counts and shares are approximate.", "A shell's centre is the mean energy of the middle 80% of its filled states, over all its element's atoms, and its marks are the means around their 10% and 90% points. Its count includes its share of the bonds, so a formally empty shell has one too.", "Energies are from the Fermi level, and states are counted down to −17 eV. A shell may have gaps between its marks, so its centre is a mean and needn't be a level. Weight in a distant band can pull a mark far out, and the centre too.", "Densities of states are of both spins, and are converged to about 5%, except beside narrow peaks and in dips. Those at the Fermi level are averaged over about 0.1 eV, so beside a steep edge they take in its tail.", "The empty d shell of Cs isn't projected on, though those of Ca, Sr and Ba are. So the other atoms' figures take in part of that weight, and can read up to about a fifth higher than they would beside one of those three.", "The rest of the states lies in shells that aren't named, such as most elements' outer s, or in no orbital, as between the atoms. Most metals' empty p shells aren't projected on, so their neighbours' counts and shares take in part of that weight.", "These states are calculated without spin–orbit coupling, which would split Bi 6p, Cs 5p and Tl 6p."], "values": {"filled_shells": {"Cs 5p": {"electrons_per_atom": 5.9, "centre_eV": -10.02, "lower_mark_eV": -10.3, "upper_mark_eV": -9.9}, "Tl 6s": {"electrons_per_atom": 1.6, "centre_eV": -5.8, "lower_mark_eV": -7.8, "upper_mark_eV": -2.9}, "Tl 6p": {"electrons_per_atom": 1.7, "centre_eV": null, "lower_mark_eV": null, "upper_mark_eV": -0.2}, "Bi 6s": {"electrons_per_atom": 1.7, "centre_eV": -10.18, "lower_mark_eV": -11.9, "upper_mark_eV": -7.0}, "Bi 6p": {"electrons_per_atom": 3.5, "centre_eV": -1.54, "lower_mark_eV": -5.2, "upper_mark_eV": -0.4}}, "states_at_the_fermi_level_per_eV_per_atom": 0.38, "mean_states_per_eV_per_atom_in_ranges_from_the_fermi_level": {"−1.5 to 0 eV": 0.62, "−0.3 to 0 eV": 0.64, "0 to 0.3 eV": 0.26, "0 to 1.5 eV": 0.32}, "shares_at_the_fermi_level_percent": {"Tl 6p": 53, "Bi 6p": 35, "Tl 6s": 4, "the rest": 7}, "states_at_the_fermi_level_per_eV_per_atom_of_its_element": {"Tl 6s": 0.032, "Tl 6p": 0.4, "Bi 6s": 0.009, "Bi 6p": 0.8}}, "structure": {"cell": {"a": 15.106, "b": 8.135, "c": 9.195, "beta": 107.64}, "sites": [["Cs", "8f", 0.1606, 0.0052, 0.0813], ["Tl", "4e", 0, 0.3075, 0.25], ["Tl", "8f", 0.1188, 0.4964, 0.5584], ["Bi", "4e", 0, 0.6954, 0.25]], "relaxed_in": "r²SCAN", "starting_structure": "a calculated one from the Alexandria database"}, "ground_state": {"method": "r²SCAN", "program": "our DFT code", "energy_above_hull_meV_per_atom": 25, "magnetic_order": "none"}, "notes_on_the_results": {"notes": ["Part of Tl 6p lies far down, among the s bands, which pull its lower mark down to −8.9 eV, and can pull its centre too, which comes out at −2.09 eV, so neither is given as a value.", "Within 1.5 eV of the Fermi level the density of states, per eV and atom and averaged over about 0.1 eV, is highest (1.02) at −1.00 eV. It stays above half of that from −1.93 to −0.83 eV, which reaches beyond those 1.5 eV. Within 1.5 eV of the Fermi level it is lowest (0.22) at +0.45 eV."]}, "run_times": {"this_property": ["Our DFT code, r²SCAN single point with density of states (12 atoms, 100 k-points, 800-point k-mesh for the density of states): 2.4 min on 16 vCPUs (Intel Xeon)."]}}